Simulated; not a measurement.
{"series": "Capture at the levels of Ti_Al–Zn_Al in wurtzite AlN", "what_changes": "the charge", "about": "These values are gathered from the members' own records, and the series may have further members that aren't given here. A pair of members is compared in the methods that have both. The methods disagree on it if two put it in opposite orders, each by more than any stated margin, and it's otherwise too close to tell if one is within that margin. Signs are counted likewise. A percentage is null where the mean size is within the margin. Agreement between methods doesn't show that they're right.", "quantities": [{"quantity": "the level above the valence band, in eV", "methods_and_checks": ["DFT, in supercells of 120 to 224 sites, with the screened hybrid HSE06, r²SCAN with 1/ε∞ of exact exchange (DD-r²SCAN), the middle-range hybrid HISS and plain r²SCAN. Each has its own band edges and its own curves, along the line between the two charges' minima. A small v is a vacancy. HSE06's levels passed their lab check, missing 55 measured ones, mostly in Si, Ge and GaN, by 0.13 eV on average (10% of the gap), while HISS's and r²SCAN's failed it. HSE06's differences within a host missed by 0.14 eV, nearly their own mean size, its only three in oxides were about 0.4 eV too shallow, and no gate oxide or silicon nitride was checked."], "members": [{"member": "(+1/0)", "HSE06": 0.4, "DD-r²SCAN": 0.89, "HISS": 0.79, "r²SCAN": 0.06}, {"member": "(0/-1)", "note": "Its own record has further notes.", "HSE06": 4.06, "DD-r²SCAN": 4.44, "HISS": 4.21, "r²SCAN": 3.73}], "agreement": {"margin": 0.03, "all methods": {"on_each_member's_sign": {"agree": 2, "disagree": 0}, "on_each_pair's_order": {"agree": 1, "disagree": 0}}, "DD-r²SCAN against HSE06": {"on_each_member's_sign": {"agree": 2, "disagree": 0}, "on_each_pair's_order": {"agree": 1, "disagree": 0}, "mean_difference": 0.435, "mean_absolute_difference_as_percent_of_the_mean_size": 19.5, "mean_absolute_difference_in_changes_between_members_as_percent_of_their_mean_size": 3.0}, "HISS against HSE06": {"on_each_member's_sign": {"agree": 2, "disagree": 0}, "on_each_pair's_order": {"agree": 1, "disagree": 0}, "mean_difference": 0.27, "mean_absolute_difference_as_percent_of_the_mean_size": 12.1, "mean_absolute_difference_in_changes_between_members_as_percent_of_their_mean_size": 6.6}, "r²SCAN against HSE06": {"on_each_member's_sign": {"agree": 2, "disagree": 0}, "on_each_pair's_order": {"agree": 1, "disagree": 0}, "mean_difference": -0.335, "mean_absolute_difference_as_percent_of_the_mean_size": 15.0, "mean_absolute_difference_in_changes_between_members_as_percent_of_their_mean_size": 0.3}}}, {"quantity": "the mean of the two charges' relaxation energies, in eV", "methods_and_checks": ["DFT, in supercells of 120 to 224 sites, with the screened hybrid HSE06, r²SCAN with 1/ε∞ of exact exchange (DD-r²SCAN), the middle-range hybrid HISS and plain r²SCAN. Each has its own band edges and its own curves, along the line between the two charges' minima. A small v is a vacancy. These missed their lab check: 20 in HSE06, mostly in GaN, were too large by 0.17 eV on average (53% of their mean), as an offset and not a factor, though changes within a host were good to 28%."], "members": [{"member": "(+1/0)", "note": "r²SCAN's rests on an extended curve.", "HSE06": 0.65, "DD-r²SCAN": 0.78, "HISS": 0.9, "r²SCAN": 0.44}, {"member": "(0/-1)", "note": "Its own record has further notes.", "HSE06": 0.86, "DD-r²SCAN": 0.91, "HISS": 0.95, "r²SCAN": 0.79}], "agreement": {"margin": 0.03, "all methods": {"on_each_member's_sign": {"agree": 2, "disagree": 0}, "on_each_pair's_order": {"agree": 1, "disagree": 0}}, "DD-r²SCAN against HSE06": {"on_each_member's_sign": {"agree": 2, "disagree": 0}, "on_each_pair's_order": {"agree": 1, "disagree": 0}, "mean_difference": 0.09, "mean_absolute_difference_as_percent_of_the_mean_size": 11.9, "mean_absolute_difference_in_changes_between_members_as_percent_of_their_mean_size": 38.1}, "HISS against HSE06": {"on_each_member's_sign": {"agree": 2, "disagree": 0}, "on_each_pair's_order": {"agree": 1, "disagree": 0}, "mean_difference": 0.17, "mean_absolute_difference_as_percent_of_the_mean_size": 22.5, "mean_absolute_difference_in_changes_between_members_as_percent_of_their_mean_size": 76.2}, "r²SCAN against HSE06": {"on_each_member's_sign": {"agree": 2, "disagree": 0}, "on_each_pair's_order": {"agree": 1, "disagree": 0}, "mean_difference": -0.14, "mean_absolute_difference_as_percent_of_the_mean_size": 18.5, "mean_absolute_difference_in_changes_between_members_as_percent_of_their_mean_size": 66.7}}}]}